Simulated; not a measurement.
{"formula": "Nb6FeIn", "space_group": "Pm-3", "property": "magnetic ordering temperature, exchange couplings and magnons", "method": {"name": "r²SCAN linear response, with a classical Monte Carlo", "program": "The DFT code and UppASD 6.0.2"}, "notes": ["The spins are turned slightly, with all the electrons free to relax, and the energy is mapped on E = −Σ J e·e over pairs of unit vectors, so a positive J favours parallel spins.", "The Curie–Weiss temperature is much rougher than an ordering temperature, and can have the wrong sign where couplings compete.", "A coupling's neighbours are the number of such pairs that an atom of its first site has, on average.", "The remaining notes are on the crystal's structure and ground state.", "r²SCAN puts the magnetic metals Cr, Fe and Co too low in energy beside many of their compounds, so one that has been made can seem unstable, most of all where that element is among its competing phases.", "r²SCAN can give a metal moments that are too large, or that the real one lacks, and can choose the wrong order."], "caution": "Some of these results are doubtful; see the notes after them.", "structure": {"cell": {"a": 5.209}, "sites": [["Nb", "6f", 0.2392, 0, 0.5], ["Fe", "1a", 0, 0, 0], ["In", "1b", 0.5, 0.5, 0.5]], "relaxed_in": "r²SCAN", "starting_structure": "a calculated one from the Alexandria database"}, "values": {"neel_temperature_K": 232, "mean_field_temperature_K": 343, "curie_weiss_temperature_K": -479, "model_keeps_the_order": true, "magnon_bandwidth_meV": 74, "fastest_magnon_speed_km_per_s": 32, "mean_spins_by_hirshfeld_partitioning_μB": {"Fe": 2.56}, "chief_couplings": [{"pair": "Fe–Fe", "distance_Å": 5.21, "neighbours": 6, "spins": "opposed", "J_meV": -16.8}, {"pair": "Fe–Fe", "distance_Å": 7.37, "neighbours": 12, "spins": "parallel", "J_meV": -1.1}, {"pair": "Fe–Fe", "distance_Å": 9.02, "neighbours": 8, "spins": "opposed", "J_meV": 0.48}, {"pair": "Fe–Fe", "distance_Å": 10.42, "neighbours": 6, "spins": "parallel", "J_meV": 0.9}, {"pair": "Fe–Fe", "distance_Å": 11.65, "neighbours": 12, "spins": "opposed", "J_meV": -0.5}, {"pair": "Fe–Fe", "distance_Å": 11.65, "neighbours": 12, "spins": "opposed", "J_meV": -0.1}, {"pair": "Fe–Fe", "distance_Å": 12.76, "neighbours": 24, "spins": "parallel", "J_meV": -0.45}]}, "ground_state": {"method": "r²SCAN", "program": "dft", "energy_above_hull_meV_per_atom": 46, "magnetic_order": "antiferromagnetic"}, "notes_on_the_results": {"notes": ["In this calculation it is a metal. The spins of Fe are given the atoms' own moments, by Hirshfeld's partitioning, since the DFT code's figure for the moment that turns with each is much smaller, or of the other sign. The magnons depend on that choice, and are rough.", "All of one atom's couplings add up to: Fe +88.8 meV. In such a sum each counts as positive where it favours this order. The model fades them out between 12 and 24 Å, and each sum is of the faded ones, though the chief couplings are given whole. In the model, parallel spins lie 106 meV per spin above this order, with the structure held.", "In the model this order is stable against every small turn, so no spiral, canting or other order lies lower.", "The magnons are from linear spin-wave theory without anisotropy. The higher magnons would be broadened by the electrons' spin flips.", "The response is on a k-mesh of 343 points, with a smearing of 0.1 eV.", "A metal's distant couplings converge slowly. In our test on 142 metals of up to 16 atoms, by the force theorem, a k-mesh 1.5 times as fine, with the couplings faded out by 36 Å, changed the mean-field temperature by a median 1%. It changed those stiffnesses and magnon speeds that we would give as values by a median 3%, and one in ten by over 14%, and it reversed the order's stability against small turns in 9 of the metals."]}, "run_times": {"this_property": ["r²SCAN single point (16 atoms, 4×4×4 k-mesh, spin-polarised, light settings): 24 s on 4 vCPUs (Intel Xeon).", "r²SCAN single point with exchange couplings (16 atoms, 7×7×7 k-mesh, spin-polarised): 15 min on 8 vCPUs (Intel Xeon).", "UppASD, classical Heisenberg Monte Carlo temperature scan with the model's ground state and spin waves (2 spins and 436 couplings per cell, supercells of some thousands of spins): 4.2 min on 2 vCPUs (AMD EPYC).", "Together these used 2.2 vCPU-hours."]}}